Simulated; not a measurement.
{"formula": "GaAl3N4", "space_group": "P-43m", "property": "effective masses", "method": {"name": "r²SCAN without spin–orbit coupling or phonons, as the bare bands' conductivity masses, averaged over each edge's carriers at 300 K", "program": "The DFT code and BoltzTraP2 26.3.1", "known_error": "In our tests against HSE06 with spin–orbit coupling, r²SCAN's mean masses were 8% off for the electrons of 12 semiconductors and 13% off for the holes of nine, which were mostly too light."}, "notes": ["The distance to the next band is the least at one k-point, among the states within 0.1 eV of the edge.", "Coordinates of k are in the reciprocal axes of the conventional cell.", "The remaining notes are on the crystal's structure and ground state.", "The gap in r²SCAN is typically 20 to 30% too narrow, by our tests."], "caution": "The crystal's structure or ground state is in some doubt; see the notes after the results.", "structure": {"cell": {"a": 4.401}, "sites": [["Ga", "1a", 0, 0, 0], ["Al", "3c", 0, 0.5, 0.5], ["N", "4e", 0.2555, 0.2555, 0.2555]], "relaxed_in": "r²SCAN", "starting_structure": "a calculated one from the Open Quantum Materials Database"}, "values": {"electron_mass_mₑ": 0.45, "electron_density_of_states_mass_mₑ": 1.0, "effective_density_of_conduction_states_at_300_K_per_cm3": 2.6e+19, "conduction_bottom_at": "Γ", "distance_to_the_next_conduction_band_eV": 0.0, "hole_mass_mₑ": 1.3, "hole_density_of_states_mass_mₑ": 7.9, "effective_density_of_valence_states_at_300_K_per_cm3": 5.6e+20, "valence_top_at": "near k = (0.09, 0.09, 0)", "distance_to_the_next_valence_band_eV": 0.0}, "ground_state": {"method": "r²SCAN", "program": "dft", "energy_above_hull_meV_per_atom": 20, "magnetic_order": "none"}, "notes_on_the_results": {"notes": ["Three bands meet at the conduction bottom.", "The valence band comes within 0.02 eV of its top at Γ too.", "The remaining notes are on the crystal's structure and ground state.", "Another structure of this formula, one from Alexandria in space group Pmn2_1, lies 18 meV per atom below the crystal."]}, "run_times": {"this_property": ["r²SCAN single point with band energies, 7 runs (8 atoms, 5×5×5 k-mesh): from 3 s (bands at 1 k-point) to 8 s (bands at 320 k-points) on 4 vCPUs (AMD EPYC), summing to 43 s.", "BoltzTraP2, band interpolation and Boltzmann transport (8 atoms, 7 bands, 510 irreducible k-points): 22 s on 4 vCPUs (AMD EPYC).", "Together these used 4.3 vCPU-minutes."]}}